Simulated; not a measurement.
{"title": "Diffusion of Au through MoP, by Mo vacancies", "series": ["Au in conducting borides, oxides and phosphides, on a metal's site", "Guests in MoP, on the Mo site"], "method": "Plane-wave PAW DFT in our DFT code, in a neutral periodic cell of the ideal crystal, of fixed size, at 0 K, with no zero-point energy or spin–orbit coupling. The learned potential PET-OMat-S 1.0 proposed starting structures, and gives none of the values. r²SCAN relaxed them with quicker settings: a 2×2×2 k-mesh, a smearing of 0.2 eV, coarser grids, larger cores for a host's late metals, and plane waves that fade out around 390 eV. r²SCAN's energies are single points at those structures, on a 5×5×5 mesh (interpolated from a coarser one) with that cutoff at 450 eV and a search for lower electronic and magnetic states, and are extrapolated from a smearing of 0.1 eV to none. PBEsol, RPBE and optB86b-vdW gave single points on the coarse mesh, with spin only where r²SCAN has moments and with those structures stretched to each one's own lattice, and take r²SCAN's correction for the mesh.", "search": "The potential found 9 forms and tried 84 paths between them. r²SCAN then made 11 relaxations, screened the saddles that could matter by single points, and made 10 climbing-image elastic bands, from bent starts. No saddle's vibrations were calculated. The search allows one vacancy, within 5.8 Å of the guest, and at most one host atom on a wrong site, so it leaves out clusters of vacancies. This is diffusion through the perfect lattice, while in a real film grain boundaries are often much faster.", "definitions": "The migration barrier is the highest saddle of the lowest path found on which the guest can travel without end, over the defect's lowest form. The pair has to travel as a whole, so the vacancy must also get round the guest, or leave it and come back. A binding energy is positive where the two attract. The activation energies are the highest saddle over the lone guest on its site, with and without the cost of making the vacancy, and hold at low temperature while few guests are paired. But where a vacancy costs less than the binding energy, most guests on these sites are paired in equilibrium, so the one with equilibrium vacancies counts from the pair, and equals the migration barrier. Clusters aren't allowed for. A guest that prefers another sort of site has to pay that difference too. A removed host atom goes to a reservoir at either of two limits. Each is where the host meets that pure element (body-centred cubic Mo; black P) or, if that comes first, where the other element's vacancies cost nothing. Each method has its own limits, which are named as in r²SCAN. These are outer bounds, which ignore antisites, the host's other compounds and any that the guest would form. A relaxation volume is by how much the defect would swell the crystal at a fixed shape (which the bulk modulus also assumes), and directions are on the conventional cell's three axes.", "known_errors": "Against measurements, the main method's activation energies with equilibrium vacancies, taken at a pure element's chemical potential or midway between the two and not at these records' narrower limits, were 51% off on average (2.25 eV, and at worst 101% too high, for Mo in MoSi₂) for 10 cases in TiC, ZrC, NbC, NiAl, MoSi₂, TiSi₂, CoSi₂ and TiN, and 9 were too high. That misses our mark for the values. The other functionals erred alike. The cell's size and the search's limits explain a part. The rest, which wasn't tested, is probably that real samples are off stoichiometry, and diffuse by clusters of defects or along boundaries. So diffusion in a real film may be many decades faster. The barrier wasn't checked apart from the other terms. In tests, a final mesh 1.6 times as dense moved 9 barriers by 0.01 eV on average (0.4% of their size, and 0.03 eV at most), and 21 vacancies' formation energies by 0.03 eV on average (1.4% of their size, and 0.13 eV at most). Cells of twice the size moved 14 barriers by 0.09 eV on average (3.0% of their size, and 0.39 eV at most), and 12 vacancies' formation energies by 0.07 eV on average (2.3% of their size, and 0.29 eV at most). VASP in our DFT code's place moved 7 barriers by 0.01 eV on average (0.3% of their size, and 0.02 eV at most), and 4 vacancies' formation energies by 0.01 eV on average (0.3% of their size, and 0.02 eV at most). The search can miss a lower path or form. Of 53 routes that a test searched again, twice as hard and with other potentials, 4 ended with a saddle or a resting form over 0.1 eV lower, and 2 with one that much higher, by up to 23% of the barrier. Binding energies are less sure in proportion. The denser mesh moved 7 of them by 0.03 eV on average (9% of their size, and 0.06 eV at most), and the larger cells moved 10 by 0.04 eV (10%, and 0.14 eV at most).", "doubts": ["Some of these results are doubtful; see the notes after them."], "host": {"name": "MoP", "structure": "WC type", "space_group": "P-6m2 (187)", "r²SCAN lattice constants, Å": [3.236, 3.236, 3.181], "r²SCAN bulk modulus, GPa": 233, "supercell": "128 sites, at least 12.73 Å from their images", "formation energy, eV per atom": {"r²SCAN": -0.71, "PBEsol": -0.76, "RPBE": -0.63, "optB86b-vdW": -0.69}, "r²SCAN mean Bader charges, e": {"Mo": 0.81, "P": -0.81}, "r²SCAN chemical potentials, in eV from the pure elements'": {"Mo-rich": {"Mo": 0.0, "P": -1.41}, "P-rich": {"Mo": -1.41, "P": 0.0}}}, "values": {"migration barrier, eV": {"r²SCAN": 3.86, "PBEsol": 4.06, "RPBE": 3.74, "optB86b-vdW": 3.9}, "vacancy's formation energy, eV": {"against pure Mo": {"r²SCAN": 2.31, "PBEsol": 2.41, "RPBE": 2.08, "optB86b-vdW": 2.24}, "Mo-rich": {"r²SCAN": 2.31, "PBEsol": 2.41, "RPBE": 2.08, "optB86b-vdW": 2.24}, "P-rich": {"r²SCAN": 0.9, "PBEsol": 0.88, "RPBE": 0.82, "optB86b-vdW": 0.87}}, "activation energy with equilibrium vacancies, eV": {"Mo-rich": {"r²SCAN": 5.78, "PBEsol": 6.18, "RPBE": 5.47, "optB86b-vdW": 5.82}, "P-rich": {"r²SCAN": 4.37, "PBEsol": 4.65, "RPBE": 4.21, "optB86b-vdW": 4.45}}, "binding energy of the lowest pair, eV": {"r²SCAN": 0.39, "PBEsol": 0.3, "RPBE": 0.35, "optB86b-vdW": 0.31}, "activation energy at a fixed concentration of vacancies, eV": {"r²SCAN": 3.47, "PBEsol": 3.77, "RPBE": 3.39, "optB86b-vdW": 3.59}, "r²SCAN binding energy of a pair 5.6 Å apart, partly with the quicker settings, eV": 0.0, "the path's highest hop that moves the guest": {"in which": "the guest moves 1.91 Å", "its top over the lowest pair, eV": {"r²SCAN": 0.26, "PBEsol": 0.28, "RPBE": 0.24, "optB86b-vdW": 0.26}}, "directions": "That barrier is for travel within the (0 0 1) plane or any equivalent. A vacancy that goes further than 5.8 Å from the guest wasn't tried, and might open more directions at that barrier.", "migration barrier in all three dimensions (an upper bound), eV": {"r²SCAN": 5.49, "PBEsol": 5.72, "RPBE": 5.19, "optB86b-vdW": 5.5}, "agreement": "r²SCAN, PBEsol, RPBE and optB86b-vdW put the migration barrier from 3.74 to 4.06 eV, a spread of 8% of r²SCAN's value."}, "rates": {"about": "Each is log₁₀ of a rate in s⁻¹, as ν exp(−E/kT) with that functional's energy. ν is 8.5 THz, the frequency in a sine-shaped well of the limiting hop's r²SCAN height, length and mass. That leaves out the entropy and the number of equivalent hops, which can add two or more decades, and an error of 0.1 eV is 0.75 decades at 400 °C.", "one pair's passages over the highest saddle": {"100 °C": {"r²SCAN": -39.3, "PBEsol": -42.0, "RPBE": -37.6, "optB86b-vdW": -39.7}, "400 °C": {"r²SCAN": -16.0, "PBEsol": -17.5, "RPBE": -15.1, "optB86b-vdW": -16.3}, "800 °C": {"r²SCAN": -5.2, "PBEsol": -6.2, "RPBE": -4.6, "optB86b-vdW": -5.4}}}, "the lowest form, in r²SCAN": {"form": "The guest is on a site of Mo, 0.67 Å from its centre. Empty site: Mo (2.6 Å from the guest).", "guest's nearest atoms' distances, Å": {"P": [2.34, 2.34, 2.52, 2.52, 2.99, 2.99], "Mo": [2.89]}, "guest's Bader charge, e": -0.14, "guest's Bader volume, Å³": 18.2, "guest's moment, μB": 0.0, "relaxation volume, Å³": 5.2, "atoms around the guest (x y z from it, Å)": "P 1.05 -1.13 -1.76; P 1.05 -1.13 1.76; P -0.66 1.79 -1.64; P -0.67 1.79 1.64; Mo 0.96 2.73 0.00; P -2.28 -1.04 -1.62; P -2.28 -1.04 1.63; Mo 0.97 -2.93 0.00; Mo -0.67 -0.12 -3.19; Mo -0.67 -0.12 3.20; P 2.57 1.71 -1.60; P 2.57 1.71 1.60"}, "the highest saddle, in r²SCAN": {"on a hop in which": "an atom of Mo moves 1.64 Å", "that atom's nearest atoms' distances, Å": {"P": [2.29, 2.3, 2.52, 2.54, 2.92, 2.94], "Mo": [2.65]}, "guest's nearest atoms' distances, Å": {"P": [2.36, 2.36, 2.52, 2.52, 2.92, 2.92], "Mo": [2.92]}, "guest's Bader charge, e": -0.14, "guest's Bader volume, Å³": 18.0, "guest's moment, μB": 0.0, "relaxation volume, Å³": 11.6, "atoms around the guest (x y z from it, Å)": "P 1.14 -1.10 1.75; P 1.14 -1.10 -1.75; P -0.62 1.80 1.65; P -0.62 1.80 -1.65; P -2.18 -1.03 1.64; P -2.18 -1.03 -1.64; Mo 0.97 2.75 0.00; Mo 1.06 -2.92 0.00; Mo -0.58 -0.11 3.21; Mo -0.58 -0.11 -3.21"}, "path": {"about": "Energies here are r²SCAN's with the quicker settings, over form A, which is the lowest with the final ones. These hops can be repeated without end, and each round advances the guest by 2.8 Å along [1 -1 0] on average.", "forms": {"A": {"energy, eV": 0.0, "form": "The guest is on a site of Mo, 0.67 Å from its centre. Empty site: Mo (2.6 Å from the guest)."}, "B": {"energy, eV": 3.67, "form": "The guest is on a site of Mo, 0.48 Å from its centre. Empty or shared sites: Mo (2.8 Å from the guest), Mo (5.1 Å from the guest). An atom of Mo (4.1 Å from the guest) lies off the sites, 2.27 Å from an atom of P."}, "C": {"energy, eV": 0.39, "form": "The guest is on a site of Mo, 0.09 Å from its centre. Empty site: Mo (5.5 Å from the guest)."}}, "hops": [{"from": "A", "to": "B", "in which": "an atom of Mo moves 1.64 Å", "top, eV": 3.87}, {"from": "B", "to": "C", "in which": "an atom of Mo moves 1.69 Å", "top, eV": 3.89}, {"from": "C", "to": "B", "in which": "an atom of Mo moves 1.69 Å", "top, eV": 3.89}, {"from": "B", "to": "A", "in which": "an atom of Mo moves 1.64 Å", "top, eV": 3.87}, {"from": "A", "to": "A", "in which": "an atom of Mo moves 3.25 Å", "top, eV": 3.79}, {"from": "A", "to": "A", "in which": "the guest moves 1.91 Å", "top, eV": 0.27}]}, "notes_on_the_results": {"doubts": ["The final run for the highest saddle fell 0.10 eV into another electronic or magnetic state, and the atoms weren't relaxed again.", "With the final settings the highest saddle has forces of up to 0.95 eV/Å, so its energy may be a little high.", "The final run for another saddle fell 0.13 eV into another electronic or magnetic state, and the atoms weren't relaxed again."]}, "run_times": ["r²SCAN relaxation of the perfect supercell, in our DFT code (128 atoms): 72 s on 16 vCPUs (AMD EPYC).", "r²SCAN single points at the full cutoff, on the fine mesh with a search for lower electronic states, and on the coarse mesh, in our DFT code (128 atoms): 1,116 s on 16 vCPUs (Intel Xeon).", "single points in PBEsol, RPBE, optB86b-vdW, in our DFT code, 2 runs (127 to 128 atoms): 131 to 164 s each on 8 vCPUs (AMD EPYC).", "relaxations of a reference crystal or molecule in each functional, in our DFT code, 8 runs (1 to 8 atoms): 5 to 62 s each on 8 vCPUs (AMD EPYC, Intel Xeon).", "a search for forms and paths with the learned potential PET-OMat-S 1.0, which only proposes structures (127 atoms): 884 s on 8 vCPUs (AMD EPYC).", "a stretch of the search for the lowest path, which is many r²SCAN relaxations and elastic bands, in our DFT code (127 atoms): 303 s on one H100.", "r²SCAN single points at the full cutoff, on the fine mesh with a search for lower electronic states, and on the coarse mesh, in our DFT code, 8 runs (127 to 128 atoms): 37 to 80 s each on one H100.", "single points in PBEsol, RPBE, optB86b-vdW, in our DFT code, 2 runs (127 to 128 atoms): 11 to 154 s each on one H100.", "a search for single sites' forms with the learned potential PET-OMat-S 1.0, which only proposes structures, 2 runs (127 to 128 atoms): 83 to 412 s each on 4 vCPUs (AMD EPYC).", "r²SCAN relaxations of one site, in our DFT code, 2 runs (127 to 128 atoms): 73 to 137 s each on 8 vCPUs (AMD EPYC, AMD EPYC 9755).", "r²SCAN single points at the full cutoff, on the fine mesh with a search for lower electronic states, and on the coarse mesh, in our DFT code (127 atoms): 407 s on 32 vCPUs (AMD EPYC)."]}